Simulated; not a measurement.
{"defect": "O in place of C", "place": "3.6 Å into the 4H-SiC from interface 2, the C face, (000-1), of 4H-SiC under SiO₂", "stack": "SiO₂ on the polar faces of 4H-SiC", "series": ["O on the C site of 4H-SiC in a stack of SiO₂ on the polar faces of 4H-SiC, by its depth at interface 2, the C face, (000-1), of 4H-SiC under SiO₂"], "model": "The clean cell has 282 atoms and is 11.1 × 11.1 Å in the plane. It repeats 15 Å of 4H-SiC and 11 Å of amorphous SiO₂, with no vacuum. In the plane the 4H-SiC has r²SCAN's lattice constant (a = 3.078 Å). The film is one small, fully bonded network of about 2.2 g/cm³, which stands in for the glass. Interface 1 has 11 Si–O bonds to the film, with one C adatom on three Si. Interface 2 has eight C–Si and three C–O bonds to the film. The cell is one of 48 networks that were annealed by switching bonds under a model of springs, with eight H atoms on chosen sorts of site. The learned potential PET-MAD relaxed the lowest, and r²SCAN chose among eight for a low energy, a clean gap, a small field in the channel and a usual density. The cell was aged until 47 anneals and pushes with PET-MAD proposed nothing that r²SCAN put 0.01 eV lower. r²SCAN then relaxed its atoms and its period. A real interface has many local structures, and this is only one.", "method": "Plane-wave PAW DFT in our DFT code, with waves that fade out about a cutoff of 510 eV and end at 561, the one k-point (¼, ¼, ¼) and 0.01 eV of Gaussian smearing. The meta-GGA r²SCAN and the screened hybrid HSE06 each relaxed all the atoms, at a fixed lattice. The learned potential PET-MAD, which knows no charge, relaxed 48 starts near this site and proposed 12 forms. Rough neutral single points, and then the relaxed states' orbitals, suggested which charges could be stable with the Fermi level between about -0.3 and 3.4 eV on HSE06's scale below. No charge past ±4 was tried, nor past ±2 in a cell that differs from the clean one only by an O atom or an added H. r²SCAN relaxed the likeliest forms, and some that were built by rule, with the charge +2, +1, 0 or −1. In each charge that it held, it also relaxed any new form among the lowest two that another learned potential found from those forms and 32 or more distortions. That search had two rounds, whose starts and forms are counted together, repeats included. The second had more and other distortions, and handed up to twice as many forms to r²SCAN. HSE06 relaxed the lowest of them and further starts, with the charge +2, +1, 0, −1 or −2. Each charge's lowest state was then solved again, in every functional, with a free spin and a search for lower electronic states. A charge counts only if it stays at the defect. Its periodic images are removed by this study's own solution of Komsa and Pasquarello's model, with a Gaussian charge and a fitted dipole between layers of calculated permittivity, lined up at the far atoms. As a check, HSE06 relaxed each state again in a cell of twice the area, without that search. A layer's band edges are calculated apart, in the same functional on a k-mesh, and lined up by the potential at its inner atoms. They are the bulk material's, and lack a thin layer's confinement, though a monolayer's are those of the lone sheet. A crystal's have r²SCAN's shift from spin–orbit coupling, which nothing else has, and a glass's lie in the tails of its bands. No energy has vibrations or temperature.", "known_errors": "Against 10 measured levels of dangling bonds at Si and SiC under SiO₂, HSE06 was 0.58 eV off on average (28% of the gap). That failed our check, as it did no better between like cases than predicting no change. On Si its +1/0 levels were on average 0.31 eV too low (28%), and its 0/−1 levels 0.13 eV too high (12%). On SiC those of a C adatom over a second-layer C, which may not be the measured centre, were 2.01 eV too high (62%). On the hollow site, which was tried afterwards, its +1/0 level was 0.43 eV too low (13%), and its 0/−1 level 0.92 eV too high (28%). Against 46 measured levels of main-group defects in bulk crystals, placed in the middle of such stacks' channels, HSE06 gave a value for 43, and was 0.13 eV off on average (7% of the gap). That missed our marks, but beat predicting no change between like cases. Against 24 measured levels of transition metals placed likewise, HSE06 was 0.18 eV off on average (13% of the gap). That passed our check. Against 9 measured levels in insulators, which are less surely assigned, HSE06 gave a value for 7, and was 0.54 eV off on average (8% of the insulator's calculated gap), mostly too low. That missed our marks, but beat predicting no change between like cases. Against 36 measured valence offsets at insulators, HSE06 was 0.73 eV off on average (36% of their size), mostly too low. That missed our marks, but beat predicting no change between like cases. HSE06's isotropic hyperfine couplings were a median of 22% from 9 measured ones. That missed our marks, but beat predicting no change between like cases. This stack's HSE06 barrier for holes from 4H-SiC into amorphous SiO₂, at its (0001) face, is 0.64 eV (23%) under the median of 4 laboratories' measurements, which span 1.1 eV. This stack's HSE06 barrier for electrons from the valence edge of 4H-SiC into amorphous SiO₂, at its (0001) face, is 0.72 eV (12%) under one laboratory's measurement. A 4×4 k-mesh moved r²SCAN's formation energies of seven defects by up to 0.03 eV (about 1%) in a stack on Si that is 12 Å wide, and a Si vacancy's by 0.18 eV (about 5%) in one of 11 Å. The search for forms had one round unless the method says two, and it can miss a lower one, above all in a glass. After one round, a harder search put some charge over 0.1 eV lower in r²SCAN in 18 of 70 random defects, by 0.55 eV on average (19% of those formation energies) and up to 1.3. After two, a third round did so in 8 of 50 others, by 0.47 eV on average (23% of those formation energies) and up to 1.0. A state with fewer than two unpaired electrons had our DFT code's light search for lower electronic states, and its standard one lowered none of 180 such states. In 139 defects, VASP's r²SCAN levels on the same structures differed by 0.02 eV on average (0.8% of the first layer's HSE06 gap).", "notes": ["In charge +1 the atoms ended in different forms in HSE06 and r²SCAN, so part of their difference is one of structure.", "In HSE06's charge −1 the unpaired carrier is diffuse, with 42% of its spin near the defect and at most 9% on any atom, and the level 0/−1 lies near or past a band edge. So that may be a shallow state which this small cell confines, and whose depth it can't give.", "At a level outside the gap of 4H-SiC, one of the two charges would in time give its carrier to those bands. It stays at the defect here, since this thin cell's gap is wider or its own atoms hold it."], "conventions": "Edges, levels and orbitals count from each functional's own valence edge of 4H-SiC, where that layer comes nearest to the defect. A formation energy has the Fermi level there, and exchanges atoms with O₂ molecules and graphite. A solid element has its r²SCAN structure, a dense k-mesh, and no spin unless it's Cr, Mn, Fe, Co or Ni. Atoms keep their numbers in the clean stack. The near atoms' places count from the defect's centre, with z across the layers. Each is at its periodic image nearest that, so a bond may cross the cell's edge. An IAO charge is an atom's charge in our DFT code's intrinsic atomic orbitals. A distortion includes any shift of whole layers against each other, which so small a cell can exaggerate.", "the_site_in_the_clean_stack_in_HSE06": {"atoms": [{"atom": "C35", "bonds_angstrom": ["Si 1.897", "Si 1.899", "Si 1.901", "Si 1.950"], "bond_angles_degrees": [106.2, 107.2, 107.7, 111.4, 111.8, 112.3], "iao_charge": -1.04}]}, "band_edges_eV": {"HSE06": {"4H-SiC": {"valence": 0.0, "conduction": 3.13}, "amorphous SiO₂": {"valence": -2.4, "conduction": 5.07}}, "HISS": {"4H-SiC": {"valence": 0.0, "conduction": 3.67}, "amorphous SiO₂": {"valence": -2.72, "conduction": 5.82}}, "TASK": {"4H-SiC": {"valence": 0.0, "conduction": 2.96}, "amorphous SiO₂": {"valence": -2.17, "conduction": 6.33}}, "r²SCAN": {"4H-SiC": {"valence": 0.0, "conduction": 2.6}, "amorphous SiO₂": {"valence": -1.97, "conduction": 4.4}}, "G₀W₀ from HSE06, in the bulk crystal, on HSE06's scale, with no like correction to the defect's levels": {"known_error": "G₀W₀'s edges aren't shown to be better than the hybrids'. It has no vertex terms or vibrations, its gap of Si is 1.41 eV, or 26% over the 1.12 measured at room temperature, and a start from r²SCAN made seven crystals' gaps 6 to 15% narrower.", "4H-SiC": {"valence": -0.68, "conduction": 3.01}}}, "lowest held charges as the Fermi level rises through the gap of 4H-SiC": {"HSE06": ["+2", "0"], "HISS": ["+2", "0"], "TASK": ["+2", "0"], "r²SCAN": ["+2", "0"]}, "charge_transition_levels": [{"charges": "+2/+1", "eV": {"HSE06": 1.6, "HISS": 1.93, "TASK": 1.39, "r²SCAN": 1.08}, "against 4H-SiC": {"in the gap": ["HSE06", "HISS", "TASK", "r²SCAN"]}, "in_HSE06": {"both_charges_can_be_the_lowest": false, "mass_weighted_distortion_angstrom_root_u": 1.4, "from the edges of 4H-SiC, eV": {"over_valence": 1.6, "under_conduction": 1.54}, "from the edges of amorphous SiO₂, eV": {"over_valence": 4.0, "under_conduction": 3.47}, "at the fixed atoms of charge +2": {"vertical_level_eV": 2.03, "relaxation_energy_eV": 0.43}, "at the fixed atoms of charge +1": {"vertical_level_eV": 0.97, "relaxation_energy_eV": 0.62}, "eV in a cell of twice the area": 1.5}}, {"charges": "+2/0", "eV": {"HSE06": 1.47, "HISS": 1.77, "TASK": 0.93, "r²SCAN": 0.97}, "against 4H-SiC": {"in the gap": ["HSE06", "HISS", "TASK", "r²SCAN"]}, "in_HSE06": {"both_charges_can_be_the_lowest": true, "mass_weighted_distortion_angstrom_root_u": 7.3, "note": "The two charges differ in their bonds, so the distortion and any relaxation energy include that rebonding, which may have a barrier.", "from the edges of 4H-SiC, eV": {"over_valence": 1.47, "under_conduction": 1.66}, "from the edges of amorphous SiO₂, eV": {"over_valence": 3.88, "under_conduction": 3.59}, "eV in a cell of twice the area": 1.44}}, {"charges": "+1/0", "eV": {"HSE06": 1.35, "HISS": 1.62, "TASK": 0.47, "r²SCAN": 0.87}, "against 4H-SiC": {"in the gap": ["HSE06", "HISS", "TASK", "r²SCAN"]}, "in_HSE06": {"both_charges_can_be_the_lowest": false, "mass_weighted_distortion_angstrom_root_u": 6.9, "note": "The two charges differ in their bonds, so the distortion and any relaxation energy include that rebonding, which may have a barrier.", "from the edges of 4H-SiC, eV": {"over_valence": 1.35, "under_conduction": 1.78}, "from the edges of amorphous SiO₂, eV": {"over_valence": 3.76, "under_conduction": 3.71}, "at the fixed atoms of charge +1": {"vertical_level_eV": 2.84, "relaxation_energy_eV": 1.48}, "at the fixed atoms of charge 0": {"vertical_level_eV": 0.72, "relaxation_energy_eV": 0.63}, "eV in a cell of twice the area": 1.39}}, {"charges": "0/−1", "eV": {"HSE06": 3.41, "HISS": 3.94}, "against 4H-SiC": {"over the conduction edge": ["HSE06", "HISS"]}, "in_HSE06": {"both_charges_can_be_the_lowest": true, "mass_weighted_distortion_angstrom_root_u": 0.6, "from the edges of 4H-SiC, eV": {"over_valence": 3.41, "under_conduction": -0.27}, "from the edges of amorphous SiO₂, eV": {"over_valence": 5.81, "under_conduction": 1.66}, "at the fixed atoms of charge −1": {"vertical_level_eV": 3.23, "relaxation_energy_eV": 0.17}, "eV in a cell of twice the area": 3.31}}], "U = E(q+1) + E(q−1) − 2E(q), in eV, by q": {"+1": {"HSE06": -0.24, "HISS": -0.31, "TASK": -0.91, "r²SCAN": -0.21}, "0": {"HSE06": 2.05, "HISS": 2.32}}, "charge_states": [{"charge": "+2", "formation_energy_eV": {"HSE06": -4.02, "HISS": -4.72, "r²SCAN": -3.43}, "in_HSE06": {"net_spin_moment_mu_B": 0, "atoms": [{"atom": "O283", "bonds_angstrom": {"Si51": 1.877, "Si53": 1.893, "Si48": 1.894}, "bond_angles_degrees": [112.1, 113.0, 113.8], "iao_charge": -0.78}], "new_bonds_angstrom": {"Si48–O283": 1.89, "Si51–O283": 1.88, "Si53–O283": 1.89}, "largest_move_of_a_host_atom_angstrom": {"within 5 Å": 0.51, "beyond": 0.13}, "localised_orbitals": [{"eV": 1.81, "spin": "both", "filling": 0.0, "share_on_the_near_atoms": 0.63, "largest_shares": {"Si20": 0.32, "O283": 0.08}}], "included_correction_for_periodic_images_eV": 0.34, "near_atoms_angstrom": {"O283": [-0.03, -0.06, -0.16], "Si53": [1.72, 0.45, 0.34], "Si51": [-1.32, 1.2, 0.37], "Si48": [-0.45, -1.84, 0.34], "C68": [1.68, 0.43, 2.19], "C66": [-1.28, 1.16, 2.21], "C63": [-0.43, -1.78, 2.2], "Si80": [-0.01, -0.07, 2.87], "Si20": [-0.03, -0.06, -2.88], "C41": [2.07, 2.14, -0.35], "C36": [-0.85, 2.86, -0.34], "C38": [2.9, -0.79, -0.37], "C33": [-2.95, 0.64, -0.28], "C34": [0.83, -2.96, -0.4], "C32": [-2.14, -2.27, -0.3], "C8": [0.39, 1.71, -2.98], "C3": [-1.83, -0.62, -2.89]}}, "change of HSE06's formation energy in a cell of twice the area, eV": 0.07, "higher_forms_without_the_electronic_search": {"r²SCAN": [{"eV_higher": 0.86, "net_spin_moment_mu_B": 0, "new_bonds_angstrom": {"C3–C32": 1.72, "Si17–O256": 1.65, "Si20–O283": 1.95, "Si48–O283": 1.87, "Si53–O283": 1.81}, "broken_bonds_angstrom": {"C3–O256": 2.72, "Si17–C32": 2.73}}]}}, {"charge": "+1", "formation_energy_eV": {"HSE06": -2.42, "HISS": -2.79, "r²SCAN": -2.35}, "in_HSE06": {"net_spin_moment_mu_B": 1, "atoms": [{"atom": "O283", "bonds_angstrom": {"Si51": 1.829, "Si53": 1.836, "Si48": 1.848}, "bond_angles_degrees": [116.3, 116.7, 117.0], "iao_charge": -0.79}, {"atom": "Si20", "bonds_angstrom": {"C7": 1.871, "C3": 1.875, "C8": 1.877}, "bond_angles_degrees": [116.3, 118.3, 119.9], "iao_charge": 0.77, "iao_charge_in_the_clean_stack": 1.03}], "new_bonds_angstrom": {"Si48–O283": 1.85, "Si51–O283": 1.83, "Si53–O283": 1.84}, "largest_move_of_a_host_atom_angstrom": {"within 5 Å": 0.41, "beyond": 0.13}, "hirshfeld_spins": {"Si20": 0.46, "O283": 0.07}, "hyperfine_couplings_MHz": [{"atom": "Si20", "isotope": "Si-29", "isotropic": -216.1, "principal_values": [-367.1, -140.7, -140.4]}, {"atom": "O283", "isotope": "O-17", "isotropic": -150.5, "principal_values": [-166.2, -142.7, -142.7]}, {"atom": "O256", "isotope": "O-17", "isotropic": -58.9, "principal_values": [-69.1, -54.0, -53.6]}, {"atom": "C3", "isotope": "C-13", "isotropic": 50.8, "principal_values": [48.8, 50.3, 53.2]}], "localised_orbitals": [{"eV": 1.18, "spin": "up", "filling": 1.0, "share_on_the_near_atoms": 0.71, "largest_shares": {"Si20": 0.42, "O283": 0.1}}, {"eV": 2.72, "spin": "down", "filling": 0.0, "share_on_the_near_atoms": 0.57, "largest_shares": {"Si20": 0.18, "O283": 0.07, "Si48": 0.05, "Si53": 0.05}}], "included_correction_for_periodic_images_eV": 0.1, "near_atoms_angstrom": {"O283": [-0.01, -0.05, 0.03], "Si51": [-1.3, 1.19, 0.39], "Si53": [1.72, 0.45, 0.37], "Si48": [-0.44, -1.82, 0.35], "Si20": [-0.04, -0.07, -2.78], "C68": [1.69, 0.44, 2.22], "C66": [-1.29, 1.17, 2.23], "Si80": [-0.01, -0.06, 2.87], "C63": [-0.43, -1.79, 2.22], "C36": [-0.85, 2.85, -0.33], "C41": [2.07, 2.14, -0.34], "C33": [-2.94, 0.64, -0.28], "C38": [2.9, -0.79, -0.36], "C34": [0.84, -2.96, -0.39], "C32": [-2.13, -2.26, -0.3], "C8": [0.4, 1.74, -3.0], "C3": [-1.82, -0.63, -2.96], "C7": [1.32, -1.31, -3.15]}}, "change of HSE06's formation energy in a cell of twice the area, eV": -0.03, "higher_forms_without_the_electronic_search": {"HSE06": [{"eV_higher": 0.18, "net_spin_moment_mu_B": 1, "new_bonds_angstrom": {"Si17–O256": 1.66, "Si48–O283": 1.86, "Si51–O283": 1.86, "Si53–O283": 1.82}, "broken_bonds_angstrom": {"C3–O256": 2.61, "Si17–C32": 2.97}}], "r²SCAN": [{"eV_higher": 0.09, "net_spin_moment_mu_B": 1, "new_bonds_angstrom": {"Si48–O283": 1.85, "Si51–O283": 1.83, "Si53–O283": 1.84}}, {"eV_higher": 0.63, "net_spin_moment_mu_B": 1, "new_bonds_angstrom": {"Si20–O283": 1.92, "Si48–O283": 1.87, "Si51–O283": 1.9}}, {"eV_higher": 1.06, "net_spin_moment_mu_B": 1, "new_bonds_angstrom": {"C3–C32": 1.71, "Si17–O256": 1.65, "Si20–O283": 1.83, "Si48–O283": 1.81, "Si53–O283": 1.77}, "broken_bonds_angstrom": {"C3–O256": 2.73, "Si17–C32": 2.72}}]}}, {"charge": "0", "formation_energy_eV": {"HSE06": -1.07, "HISS": -1.17, "r²SCAN": -1.48}, "in_HSE06": {"net_spin_moment_mu_B": 0, "atoms": [{"atom": "O283", "bonds_angstrom": {"Si53": 1.806, "Si51": 1.827, "Si48": 1.91}, "bond_angles_degrees": [113.8, 117.1, 117.7], "iao_charge": -0.79}, {"atom": "C3", "bonds_angstrom": {"Si20": 1.696, "Si18": 1.801, "Si17": 1.822}, "bond_angles_degrees": [117.0, 118.7, 122.6], "iao_charge": -1.08, "iao_charge_in_the_clean_stack": -0.56}, {"atom": "O256", "bonds_angstrom": {"Si214": 1.616, "Si17": 1.698}, "bond_angles_degrees": [121.6], "iao_charge": -0.93, "iao_charge_in_the_clean_stack": -0.67}, {"atom": "Si17", "bonds_angstrom": {"O256": 1.698, "C3": 1.822, "C2": 1.87, "C13": 1.889}, "bond_angles_degrees": [93.1, 94.4, 105.7, 112.9, 116.6, 125.5], "iao_charge": 1.29, "iao_charge_in_the_clean_stack": 1.08}, {"atom": "C32", "bonds_angstrom": {"Si48": 1.79, "Si58": 1.818, "Si46": 1.828}, "bond_angles_degrees": [109.3, 110.6, 112.3], "iao_charge": -1.17, "iao_charge_in_the_clean_stack": -1.07}], "new_bonds_angstrom": {"Si17–O256": 1.7, "Si48–O283": 1.91, "Si51–O283": 1.83, "Si53–O283": 1.81}, "broken_bonds_angstrom": {"C3–O256": 2.56, "Si17–C32": 2.77}, "largest_move_of_a_host_atom_angstrom": {"within 5 Å": 0.86, "beyond": 1.04}, "localised_orbitals": [{"eV": 0.86, "spin": "both", "filling": 1.0, "share_on_the_near_atoms": 0.7, "largest_shares": {"C32": 0.29, "C3": 0.22, "Si20": 0.09}}], "included_correction_for_periodic_images_eV": 0.0, "near_atoms_angstrom": {"O283": [0.0, 0.0, 0.0], "Si53": [1.7, 0.48, 0.37], "Si51": [-1.31, 1.21, 0.39], "Si48": [-0.51, -1.81, 0.33], "C68": [1.69, 0.47, 2.23], "C66": [-1.28, 1.2, 2.25], "C63": [-0.42, -1.76, 2.22], "Si80": [-0.01, -0.05, 2.87], "Si20": [-0.04, -0.02, -2.89], "C38": [2.89, -0.76, -0.35], "C41": [2.08, 2.16, -0.33], "C36": [-0.84, 2.88, -0.32], "C3": [-1.63, -0.49, -2.53], "C33": [-2.98, 0.69, -0.21], "C34": [0.82, -2.93, -0.41], "C32": [-2.15, -2.25, -0.22], "C8": [0.43, 1.78, -2.98], "Si58": [-3.41, -1.06, 0.35], "Si18": [-2.92, 0.68, -2.08], "Si17": [-2.17, -2.17, -2.99], "C2": [-0.87, -3.51, -2.93], "Si46": [-2.55, -3.94, 0.36], "O256": [-2.33, -1.77, -4.63], "C13": [-3.93, -2.84, -2.84], "Si214": [-3.58, -0.9, -5.18]}}, "change of HSE06's formation energy in a cell of twice the area, eV": 0.0, "higher_forms_without_the_electronic_search": {"r²SCAN": [{"eV_higher": 1.13, "net_spin_moment_mu_B": 0, "new_bonds_angstrom": {"Si20–O283": 1.68, "Si48–O283": 1.7}}, {"eV_higher": 1.32, "net_spin_moment_mu_B": 0, "new_bonds_angstrom": {"Si20–O283": 1.67, "Si53–O283": 1.7}}, {"eV_higher": 1.36, "net_spin_moment_mu_B": 0, "new_bonds_angstrom": {"Si48–O283": 1.83, "Si51–O283": 1.81, "Si53–O283": 1.79}}]}}, {"charge": "−1", "formation_energy_eV": {"HSE06": 2.34, "HISS": 2.77}, "in_HSE06": {"net_spin_moment_mu_B": 1, "atoms": [{"atom": "O283", "bonds_angstrom": {"Si53": 1.826, "Si51": 1.828, "Si48": 1.896}, "bond_angles_degrees": [114.8, 116.9, 117.6], "iao_charge": -0.82}, {"atom": "C3", "bonds_angstrom": {"Si20": 1.71, "Si18": 1.789, "Si17": 1.81}, "bond_angles_degrees": [117.7, 118.9, 122.5], "iao_charge": -1.13, "iao_charge_in_the_clean_stack": -0.56}, {"atom": "O256", "bonds_angstrom": {"Si214": 1.615, "Si17": 1.703}, "bond_angles_degrees": [120.3], "iao_charge": -0.94, "iao_charge_in_the_clean_stack": -0.67}, {"atom": "Si17", "bonds_angstrom": {"O256": 1.703, "C3": 1.81, "C2": 1.873, "C13": 1.894}, "bond_angles_degrees": [94.0, 94.0, 105.7, 112.5, 117.1, 125.2], "iao_charge": 1.28, "iao_charge_in_the_clean_stack": 1.08}, {"atom": "C32", "bonds_angstrom": {"Si48": 1.791, "Si58": 1.815, "Si46": 1.818}, "bond_angles_degrees": [109.4, 111.2, 112.3], "iao_charge": -1.17, "iao_charge_in_the_clean_stack": -1.07}], "new_bonds_angstrom": {"Si17–O256": 1.7, "Si48–O283": 1.9, "Si51–O283": 1.83, "Si53–O283": 1.83}, "broken_bonds_angstrom": {"C3–O256": 2.57, "Si17–C32": 2.8}, "largest_move_of_a_host_atom_angstrom": {"within 5 Å": 0.87, "beyond": 1.07}, "hirshfeld_spins": {"Si20": 0.09, "Si53": 0.07, "C3": 0.05, "Si51": 0.05}, "hyperfine_couplings_MHz": [{"atom": "O283", "isotope": "O-17", "isotropic": -187.4, "principal_values": [-188.2, -187.2, -186.9]}, {"atom": "Si20", "isotope": "Si-29", "isotropic": -27.4, "principal_values": [-51.6, -15.6, -15.1]}, {"atom": "Si51", "isotope": "Si-29", "isotropic": -32.5, "principal_values": [-45.8, -26.0, -25.7]}, {"atom": "Si53", "isotope": "Si-29", "isotropic": -21.1, "principal_values": [-38.4, -12.9, -12.1]}], "localised_orbitals": [{"eV": 1.29, "spin": "up", "filling": 1.0, "share_on_the_near_atoms": 0.7, "largest_shares": {"C32": 0.29, "C3": 0.23, "Si20": 0.09}}, {"eV": 1.38, "spin": "down", "filling": 1.0, "share_on_the_near_atoms": 0.72, "largest_shares": {"C3": 0.27, "C32": 0.26, "Si20": 0.1}}, {"eV": 3.42, "spin": "up", "filling": 1.0, "share_on_the_near_atoms": 0.46, "largest_shares": {"Si20": 0.08, "Si53": 0.06, "C3": 0.05, "O283": 0.04}}], "included_correction_for_periodic_images_eV": 0.07, "near_atoms_angstrom": {"O283": [-0.02, -0.01, 0.01], "Si53": [1.71, 0.48, 0.36], "Si51": [-1.32, 1.22, 0.4], "Si48": [-0.5, -1.81, 0.33], "C68": [1.68, 0.46, 2.23], "Si20": [-0.02, -0.01, -2.86], "C66": [-1.29, 1.2, 2.26], "Si80": [-0.01, -0.05, 2.87], "C63": [-0.42, -1.76, 2.23], "C36": [-0.85, 2.89, -0.31], "C38": [2.91, -0.76, -0.34], "C41": [2.08, 2.17, -0.32], "C33": [-2.98, 0.69, -0.21], "C34": [0.82, -2.93, -0.4], "C3": [-1.64, -0.49, -2.56], "C32": [-2.15, -2.25, -0.21], "C8": [0.43, 1.79, -2.97], "Si58": [-3.4, -1.06, 0.35], "Si18": [-2.91, 0.68, -2.08], "Si17": [-2.16, -2.16, -3.01], "C2": [-0.86, -3.51, -2.92], "Si46": [-2.55, -3.93, 0.36], "O256": [-2.33, -1.79, -4.66], "C13": [-3.92, -2.84, -2.84], "Si214": [-3.58, -0.91, -5.18]}}, "change of HSE06's formation energy in a cell of twice the area, eV": -0.09}], "to_add_to_HSE06's_formation_energies_eV": {"with C from 4H-SiC that is in equilibrium with the element Si": -0.55, "with O from amorphous SiO₂ that is in equilibrium with the element Si": 4.29}, "charges_tried_and_not_held": {"HSE06": {"−2": "an electron lay in the stack's own empty states, wholly or in part"}, "TASK": {"−1": "an electron lay in the stack's own empty states, wholly or in part"}, "r²SCAN": {"−1": "an electron lay in the stack's own empty states, wholly or in part"}}, "agreement_of_the_functionals": {"formation_energies_of_one_sign": "4 of 4"}, "run_times": ["r²SCAN relaxation in our DFT code, 17 runs (282 atoms): 48 to 307 s each on 16 vCPUs (AMD EPYC, Intel Xeon).", "search of the defect's forms with the learned potential PET-MAD, 2 runs (282 atoms): 320 to 555 s each on 16 vCPUs (AMD EPYC).", "r²SCAN single point with a search for lower states in our DFT code, 4 runs (282 atoms): 100 to 252 s each on 16 vCPUs (AMD EPYC, Intel Xeon).", "r²SCAN rough single points on the proposed forms in our DFT code, 2 runs (282 atoms): 46 to 104 s each on 16 vCPUs (AMD EPYC).", "relaxations with a learned potential, and not DFT, 6 runs (282 atoms): 6 to 12 s each on one shared H100.", "HSE06 relaxation in our DFT code, 6 runs (282 atoms): 221 to 1,382 s each on 16 vCPUs (AMD EPYC, AMD EPYC 9755, Intel Xeon).", "HSE06 single point with a search for lower states in our DFT code (282 atoms): 29 s on one H200.", "HSE06 relaxation in our DFT code, 5 runs (282 to 564 atoms): 19 to 63 s each on one H100.", "HSE06 single point with a search for lower states in our DFT code, 9 runs (282 atoms): 30 to 52 s each on one H100.", "HISS single point with a search for lower states in our DFT code, 4 runs (282 atoms): 45 to 79 s each on one H100.", "HISS single point with a search for lower states in our DFT code (282 atoms): 53 s on one H200.", "TASK single point with a search for lower states in our DFT code, 4 runs (282 atoms): 13 to 15 s each on one H100.", "TASK single point with a search for lower states in our DFT code (282 atoms): 84 s on 16 vCPUs (AMD EPYC).", "r²SCAN relaxation in our DFT code (282 atoms): 14 s on one H100.", "HSE06 relaxation in our DFT code (564 atoms): 32 s on one H200."]}